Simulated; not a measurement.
{"formula": "C12H10CoN8", "space_group": "P-1", "property": "orbital make-up of the electronic states", "method": {"name": "r²SCAN+rVV10, with Löwdin's projections of the states", "program": "our DFT code", "known_error": "In our tests on 61 crystals, our DFT code and VASP agreed within 0.05 eV on a centre and 1 point on a share nine times in ten, but another choice of orbitals often changes a share by 10 to 60% of itself, and typically moves a centre by 0.1 eV, or by 0.3 for an early metal's d and 0.7 for a metal's p."}, "notes": ["Our DFT code projects the states on free atoms' orbitals, made orthogonal by Löwdin's method, and our own script averages over energy, so counts and shares are approximate.", "A shell's centre is the mean energy of the middle 80% of its filled states, over all its element's atoms, and its marks are the means around their 10% and 90% points. Its count includes its share of the bonds, so a formally empty shell has one too.", "What a shell has below the lowest energy that is counted, as in the 2s bands of N, O and F, is left out, so its count can be short.", "Energies are from the valence-band top, and states are counted down to −12 eV. A shell may have gaps between its marks, so its centre is a mean and needn't be a level. Weight in a distant band can pull a mark far out, and the centre too.", "The shares of the highest filled and the lowest empty state are means over any states that are degenerate with them. Those within 0.3 eV can differ, since a flatter band nearby can outweigh that state.", "The rest of the states lies in shells that aren't named, such as most elements' outer s, or in no orbital, as between the atoms. Most metals' empty p shells aren't projected on, so their neighbours' counts and shares take in part of that weight.", "The remaining notes are on the crystal's structure and ground state.", "r²SCAN makes azides too stable beside N₂. So an azide can seem stable though the real one would release energy by giving off N₂.", "Without a U, the gap in r²SCAN+rVV10 of a compound with moments on an open d shell can be several times too narrow.", "r²SCAN+rVV10 can choose the wrong magnetic order, or give one to a crystal that really has none."], "values": {"filled_shells": {"Co 3d": {"electrons_per_atom": 7.3, "centre_eV": -2.01, "lower_mark_eV": -4.9, "upper_mark_eV": -0.2}, "C 2p": {"electrons_per_atom": 2.6, "centre_eV": -5.65, "lower_mark_eV": -9.2, "upper_mark_eV": -2.3}, "N 2p": {"electrons_per_atom": 3.3, "centre_eV": -5.32, "lower_mark_eV": -8.6, "upper_mark_eV": -1.3}, "H 1s": {"electrons_per_atom": 0.6, "centre_eV": -6.64, "lower_mark_eV": -9.7, "upper_mark_eV": -4.2}}, "shares_within_0.3_eV_of_the_valence_band_top_percent": {"Co 3d": 71, "N 2p": 25, "C 2p": 1, "the rest": 2}, "shares_within_0.3_eV_of_the_conduction_band_bottom_percent": {"Co 3d": 48, "C 2p": 36, "N 2p": 14, "the rest": 2}, "shares_of_the_highest_filled_state_percent": {"Co 3d": 63, "N 2p": 34, "C 2p": 1, "the rest": 1}, "shares_of_the_lowest_empty_state_percent": {"Co 3d": 54, "C 2p": 27, "N 2p": 16, "the rest": 2}}, "structure": {"cell": {"a": 8.167, "b": 8.239, "c": 10.08, "alpha": 87.01, "beta": 68.85, "gamma": 77.9}, "sites": [["Co", "2i", 0.1903, 0.4844, 0.0243], ["C", "2i", 0.0092, 0.931, 0.6982], ["C", "2i", 0.0126, 0.3892, 0.3245], ["C", "2i", 0.0979, 0.1485, 0.1872], ["C", "2i", 0.094, 0.6824, 0.5574], ["C", "2i", 0.1081, 0.8454, 0.5707], ["C", "2i", 0.1982, 0.9133, 0.0121], ["C", "2i", 0.2131, 0.06, 0.0545], ["C", "2i", 0.3182, 0.8257, 0.8799], ["C", "2i", 0.3933, 0.598, 0.7297], ["C", "2i", 0.4466, 0.8997, 0.7768], ["C", "2i", 0.4534, 0.1797, 0.353], ["C", "2i", 0.4837, 0.3327, 0.3786], ["N", "2i", 0.0781, 0.3791, 0.9033], ["N", "2i", 0.1041, 0.3103, 0.1984], ["N", "2i", 0.1566, 0.3003, 0.7942], ["N", "2i", 0.2312, 0.2255, 0.6884], ["N", "2i", 0.271, 0.6038, 0.1601], ["N", "2i", 0.2978, 0.6711, 0.8578], ["N", "2i", 0.4151, 0.6343, 0.1181], ["N", "2i", 0.4431, 0.3315, 0.922], ["H", "2i", 0.0121, 0.0602, 0.7091], ["H", "2i", 0.0256, 0.5164, 0.3298], ["H", "2i", 0.0902, 0.8533, 0.0749], ["H", "2i", 0.1649, 0.6119, 0.4583], ["H", "2i", 0.1921, 0.9058, 0.4818], ["H", "2i", 0.319, 0.1212, 0.9895], ["H", "2i", 0.3557, 0.1237, 0.4351], ["H", "2i", 0.3722, 0.4759, 0.715], ["H", "2i", 0.4118, 0.3969, 0.4805], ["H", "2i", 0.4632, 0.0215, 0.7979]], "relaxed_in": "r²SCAN+rVV10", "starting_structure": "a measured one from the Crystallography Open Database"}, "ground_state": {"method": "r²SCAN+rVV10", "program": "our DFT code", "energy_above_hull_meV_per_atom": 303, "magnetic_order": "antiferromagnetic"}, "run_times": {"this_property": ["Our DFT code, r²SCAN+rVV10 single point with density of states (124 atoms, 3×3×3 k-mesh, 180-point k-mesh for the density of states, spin-polarised): 29 min on 32 vCPUs (AMD EPYC)."]}}